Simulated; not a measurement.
{"formula": "Na2MnSiO4(CO3)", "space_group": "P2_1/m", "property": "magnetic ground state among collinear orders", "method": {"name": "r²SCAN+U (U = 1.7 eV on Mn)", "program": "dft", "known_error": "On oxides and halides with a U in our tests, it told rightly whether a magnet has a net moment or is an antiferromagnet in 158 of 184, missed measured ordered moments by 0.3 μB on average, and gave an order to 10 of 11 that really have none. Its competing phases and elements may have used any of our builds. Put on one zero, their energies agreed within 0.13 meV per atom in nine of ten, but about one magnetic run in fifty ended in another state."}, "notes": ["The moments are spins alone, and a site's is that within a sphere whose radius is about 0.4 of its atom's shortest bond.", "A label such as O1 counts that element's sites, in the structure's order.", "In our tests on oxides, the gap in r²SCAN with a U missed measured ones by 0.5 eV on average, and was about as often too wide as too narrow."], "caution": "Some of these results are doubtful; see the notes after them.", "structure": {"cell": {"a": 5.12, "b": 6.363, "c": 8.881, "beta": 92.05}, "sites": [["Na", "4f", 0.2411, 0.0146, 0.2593], ["Mn", "2e", 0.2071, 0.25, 0.8475], ["Si", "2e", 0.7146, 0.25, 0.071], ["C", "2e", 0.2799, 0.25, 0.5809], ["O", "2e", 0.0503, 0.25, 0.6394], ["O", "2e", 0.3199, 0.25, 0.4449], ["O", "2e", 0.3971, 0.25, 0.0325], ["O", "2e", 0.4663, 0.25, 0.6863], ["O", "2e", 0.8665, 0.25, 0.9135], ["O", "4f", 0.2074, 0.5454, 0.8281]], "relaxed_in": "r²SCAN+U (U = 1.7 eV on Mn)", "starting_structure": "a calculated one from the Materials Project"}, "values": {"magnetic_order": "antiferromagnetic", "kind_of_order_is_decided_in_this_method": true, "net_moment_μB_per_formula_unit": 0.0, "site_moments_μB": {"Mn": [2.62, -2.62], "O1": [0.04, -0.04], "O4": [0.03, -0.03]}, "list_of_orders": [{"order": "the ground state's order (spins opposed in half of the Mn–Mn pairs at 4.73 Å, half at 5.09 Å, all at 5.12 Å and half at 7.20 Å)", "energy_meV_per_magnetic_atom": -4.1}, {"order": "spins opposed in half of the Mn–Mn pairs at 4.73 Å, half at 5.09 Å, none at 5.12 Å and half at 7.20 Å", "energy_meV_per_magnetic_atom": -4.1}, {"order": "spins opposed in all of the Mn–Mn pairs at 4.73 Å, all at 5.09 Å, none at 5.12 Å and none at 7.20 Å", "energy_meV_per_magnetic_atom": -3.7}, {"order": "spins opposed in all of the Mn–Mn pairs at 4.73 Å, all at 5.09 Å, none at 5.12 Å and all at 7.20 Å", "energy_meV_per_magnetic_atom": -3.6}, {"order": "parallel spins", "energy_meV_per_magnetic_atom": 0}]}, "ground_state": {"method": "r²SCAN+U", "program": "dft", "energy_above_hull_meV_per_atom": 32}, "notes_on_the_results": {"notes": ["By their coarse meshes of k-points, the list's energies can be several meV off.", "Spins are opposed in half of the Mn–Mn pairs at 4.73 Å and in half at 5.09 Å. The spins form alternating (110) layers, 4.0 Å apart.", "This is the lowest state found from 11 collinear starts. The list's distances and energies, per Mn, are from rougher runs with fewer k-points, on the structure relaxed from parallel spins. With the full k-points, and relaxed only where that promised a gain, this state lies 4.1 meV per Mn below parallel spins. Relaxing this order promised next to no gain, so its structure is the one to which the parallel start relaxed. The list leaves out further states, from −2.6 up."]}}